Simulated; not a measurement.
{"formula": "Mg3Si2O5(OH)4", "space_group": "P31m", "property": "lattice thermal conductivity", "of": {"temperature_K": 600}, "method": {"name": "the phonons' Boltzmann equation with three-phonon, four-phonon and isotope scattering, and wave-like tunnelling between branches, on forces from r²SCAN+rVV10", "program": "The DFT code, phono3py 4.13 and FourPhonon 1.3, with our own scripts for the force constants", "known_error": "In our tests near 300 K, some in PBEsol, crystals that were too anharmonic for this method or had imaginary modes came out at 0.3 to 4 times the measured value."}, "notes": ["An element's sites are numbered in the order in which the structure lists them.", "Wavevectors q are in the reciprocal axes of the conventional cell.", "The remaining notes are on the crystal's structure and ground state.", "The gap in r²SCAN+rVV10 is typically 20 to 30% too narrow, by our tests."], "caution": "Some of these results are doubtful; see the notes after them.", "values": {"conductivity_W_per_m_K": null}, "structure": {"cell": {"a": 5.302, "c": 7.216}, "sites": [["Mg", "3c", 0.3316, 0, 0], ["H", "1a", 0, 0, 0.2891], ["H", "3c", 0.6527, 0, 0.7329], ["Si", "2b", "1/3", "2/3", 0.3837], ["O", "1a", 0, 0, 0.1562], ["O", "2b", "1/3", "2/3", 0.1629], ["O", "3c", 0.5076, 0, 0.4675], ["O", "3c", 0.6656, 0, 0.8657]], "relaxed_in": "r²SCAN+rVV10", "starting_structure": "a measured one from the Crystallography Open Database"}, "ground_state": {"method": "r²SCAN+rVV10", "program": "dft", "energy_above_hull_meV_per_atom": 0, "magnetic_order": "none"}, "notes_on_the_results": {"notes": ["The conductivity isn't settled, since the calculation gives its phonons a mean width of 26.1% of their frequencies, counting none as over 100%, which is too wide for the method, whose limit is 8%. That width may be the method's error, since the crystal has stiff bonds, with phonons up to 3846 cm⁻¹, and where such bonds swing, as in a molecular ion, this method can overstate four-phonon scattering. Without four-phonon scattering, whose calculated rates are unsure once they are so high, the mean width would be 1.9%. The fitted force constants give no imaginary phonon.", "Much of the heat would pass by tunnelling between modes, which this method overestimates in a crystal of weakly bound layers, chains or molecules. The solution itself came to 6.21 W/(m K), as a mean over directions. That and the figures below may be far off, and count as no values. In our tests, crystals that were too anharmonic mostly came out at 0.4 to 0.9 times their measured conductivities, but CuI at 4 times. The force constants were fitted to the forces in 78 randomly displaced supercells, with Born charges found by perturbation theory with r²SCAN.", "By direction, the solution came to 8.08 W/(m K) in the plane of a and b, and 2.48 along c. The lowest isn't settled, since much of it is tunnelling between modes, which this method overestimates across weakly bound layers or chains.", "The heat capacity is 3.44 MJ/(m³ K). In displacements as large as classical thermal motion's, the cubic forces are 23% of the harmonic ones. The strongest bonds set that figure, which says little of a loosely held atom. Over all the modes, most of which carry little heat, the phonons' widths are on average 26.1% of their frequencies, and would be 1.9% without four-phonon scattering. Four-phonon collisions make 31% of the scattering of those that carry the heat.", "Half of the heat is carried by phonons below 79 cm⁻¹, and nine tenths below 240, in a spectrum that reaches 3846 and whose widest gap runs from 1115 to 3793. Half is carried by free paths of over 19 nm, in modes that hold 0.71% of the heat capacity. Half is carried by phonons that are faster than 4.7 km/s, and half by those that live longer than 4.3 ps. These medians follow whichever modes still carry the heat, so more scattering can raise them.", "By frequency, in steps of 50 cm⁻¹ from zero, the shares of the heat are 15, 42, 24, 5, 5 and 5%, with 3% above 300. By branch, counted from the lowest at each wavevector, the first 6 carry 24, 24, 25, 8, 2 and 3%, and the other 48 together 13%.", "These are the 8 modes with the largest shares of the heat on this mesh of 405 wavevectors, each with its number of equivalent wavevectors, its frequency, speed and lifetime, and their joint share: branch 3 at q = (1/9, 0, 1/5), ×12, 79 cm⁻¹, 8.4 km/s, 6.4 ps, 10.9%; branch 3 at q = (1/9, 0, 0), ×6, 76 cm⁻¹, 9.0 km/s, 7.7 ps, 7.6%; branch 2 at q = (1/9, 0, 2/5), ×12, 79 cm⁻¹, 7.5 km/s, 5.9 ps, 6.0%; branch 1 at q = (1/9, 0, 1/5), ×12, 44 cm⁻¹, 4.2 km/s, 10 ps, 4.4%; branch 1 at q = (1/9, 0, 0), ×6, 23 cm⁻¹, 3.7 km/s, 23 ps, 3.8%; branch 2 at q = (1/9, 0, 1/5), ×12, 55 cm⁻¹, 4.5 km/s, 7.2 ps, 3.4%; branch 2 at q = (1/9, 0, 0), ×6, 41 cm⁻¹, 4.6 km/s, 13 ps, 3.4%; branch 4 at q = (2/9, 0, 1/5), ×12, 145 cm⁻¹, 7.5 km/s, 2.2 ps, 2.2%. The modes nearest Γ also stand for the longer waves that the mesh misses, so their shares, and those of the lowest frequencies, depend on the mesh. The four-phonon rates are sampled at random, so the lifetime and share of a mode that is scattered mostly that way can be far off.", "It would be 53% higher without four-phonon scattering, the same with one isotope of each element, and 1% lower by relaxation times, which treat every collision as resisting the flow. Tunnelling between modes gives 24% of it, or 1.5 W/(m K), which is left out of the shares of the heat above. Our own correction for the longest sound waves, which phono3py's mesh samples poorly, gives 11% of the conductivity. In grains of 100 nm, whose walls scatter every phonon, it is 5.14 W/(m K), or 83% as much. That includes 1.5 W/(m K) of tunnelling, which was calculated again with the walls' scattering added to the modes' widths. Of the heat in those grains, tunnelling aside, half is carried below 105 cm⁻¹ and nine tenths below 263, and the lowest three branches carry 68%. Tunnelling isn't calculated again for the mean values without four-phonon scattering and with one isotope of each element, but is held at 1.5 W/(m K).", "By the fitted force constants, the lowest optical mode at Γ is 108 cm⁻¹, moving the atoms mostly perpendicular to c, with 100% of its kinetic energy on O (100% on O3); and the lowest mode of the waves that double the cell, at A, is 28 cm⁻¹, moving the atoms mostly perpendicular to c, with 52% of its kinetic energy on O (17% on O4 and 17% on O3), 27% on Mg and 20% on Si. Under 40 cm⁻¹ the fit can be off by tens of cm⁻¹, and can hide a weak instability. A mode can be low because its atoms are heavy, so these shares needn't show which atom is held most loosely.", "At 600 K its phonons are strongly damped. Heat then also shifts their frequencies, which is left out, and can change the value by a third or more. The widths and the four-phonon share may be too high, and the conductivity too low, since the crystal has stiff bonds, with phonons up to 3846 cm⁻¹, and where such bonds swing, as in a molecular ion, this method can overstate four-phonon scattering. Hydrogen's zero-point motion is large, and its effect on the force constants is left out. In our test, r²SCAN gave LiH 1.5 times its measured conductivity, and NaH 3 times a pressed pellet's.", "A separate calculation of its harmonic spectrum, by frozen waves, found no imaginary mode at its own wavevectors."]}, "run_times": {"this_property": ["Drawing of randomly displaced supercells: 3 s on 4 vCPUs (AMD EPYC).", "r²SCAN+rVV10 single point, 58 runs: from 4 s (54 atoms, 2×2×2 k-mesh) to 15 s (90 atoms, 6 k-points) on 16 vCPUs, summing to 7.0 min.", "r²SCAN+rVV10 single point, 2 runs (90 atoms, 2×2×2 k-mesh): 3 s each on one H100 GPU.", "r²SCAN+rVV10 single point, 22 runs: from 7 s (54 atoms, 6 k-points) to 44 s (72 atoms, 6 k-points) on 4 vCPUs, summing to 7.9 min.", "r²SCAN DFPT permittivity and Born charges with their ground state (18 atoms, 81 k-points, further k-points of its own for the field's response): 11 s on 4 vCPUs (AMD EPYC 9R45).", "phono3py and FourPhonon, phonon Boltzmann transport with three-phonon scattering and randomly sampled four-phonon processes, after a fit of force constants to given forces (18 atoms, 405 three-phonon q-points): 5.9 min on 16 vCPUs (Intel Xeon).", "Together these used 4.0 vCPU-hours and 5 s of an H100."]}}